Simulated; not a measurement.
{"formula": "BaFe4P12", "space_group": "Im-3", "property": "electric field gradients and quadrupole couplings", "method": {"name": "r²SCAN", "program": "dft", "known_error": "In our tests on 74 crystals, none a known magnet or with a U, 83 quadrupole couplings lay typically 10% from the measured ones, but small ones can be far off, and in four salts with nearly degenerate d orbitals Fe's Mössbauer splittings were mostly 1.6 to 3 times too large."}, "notes": ["The gradients are for atoms at rest. Vzz is the tensor's principal value of largest size. A coupling is the size of eQVzz/h, for the isotope's tabulated quadrupole moment Q (Stone, IAEA, INDC(NDS)-0833, 2021).", "The remaining notes are on the crystal's structure and ground state.", "r²SCAN puts the magnetic metals Cr, Fe and Co too low in energy beside many of their compounds, so one that has been made can seem unstable, most of all where that element is among its competing phases.", "r²SCAN can give a metal moments that are too large, or that the real one lacks, and can choose the wrong order."], "caution": "Some of these results are doubtful; see the notes after them.", "values": {"sites": {"Ba": {"Vzz_1e21_V_per_m2": -1.68, "asymmetry": 0.67, "isotope": "137Ba", "quadrupole_coupling_size_MHz": 9.56, "highest_NQR_line_MHz": 5.13}, "Fe": {"Vzz_1e21_V_per_m2": 5.49, "asymmetry": 0.65}, "P": {"Vzz_1e21_V_per_m2": -6.25, "asymmetry": 0.69}}}, "structure": {"cell": {"a": 7.883}, "sites": [["Ba", "2a", 0, 0, 0], ["Fe", "8c", 0.25, 0.25, 0.25], ["P", "24g", 0, 0.1502, 0.356]], "relaxed_in": "r²SCAN", "starting_structure": "a guess, made by putting other elements into another crystal's structure, and relaxing or resizing it with learned potentials"}, "ground_state": {"method": "r²SCAN", "program": "dft", "energy_above_hull_meV_per_atom": 83, "magnetic_order": "ferromagnetic"}, "notes_on_the_results": {"notes": ["By Löwdin's projections, Fe's d orbitals hold 6.96 electrons, and dxy + dx²−y² − (dxz + dyz)/2 − dz² is +0.17, with z along the axis of Vzz. These counts move charge from anions to cations, so they compare only between sites with like neighbours, and to about 0.03 electron. A positive imbalance makes Vzz more positive, but uneven p orbitals, which aren't counted, often outweigh it.", "At Ba and P, a coarser mesh of k-points may change the gradient by up to a quarter, or by 0.04 × 10²¹ V/m² where it is small.", "The gradients are those of the magnetic state, whose order, uneven filling of the orbitals or slight distortion can give a site a gradient or an asymmetry that the structure's symmetry forbids. Where it makes a site's atoms differ, the largest is given. Vzz runs from +0.42 to +5.49 at Fe and from −6.25 to −5.02 at P. An NQR line leaves out the hyperfine field of that order, which would split it.", "The remaining notes are on the crystal's structure and ground state.", "In its magnetic order, a distortion strains the crystal by up to 0.3% and shifts atoms by up to 0.02 Å, which is averaged out in the structure that is given."]}, "run_times": {"this_property": ["r²SCAN single point with electric field gradients, 2 runs (17 atoms, spin-polarised): 2.0 min (448 k-points) and 2.5 min (768 k-points) on 16 vCPUs (AMD EPYC).", "r²SCAN single point (17 atoms, 448 k-points, spin-polarised): 2.5 min on 16 vCPUs (AMD EPYC).", "Together these used 1.9 vCPU-hours."]}}